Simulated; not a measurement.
{"formula": "Cs3Au3Bi2", "space_group": "R-3m", "property": "effective masses", "method": {"name": "r²SCAN+rVV10 without spin–orbit coupling or phonons, as the bare bands' conductivity masses, averaged over each edge's carriers at 300 K", "program": "The DFT code and BoltzTraP2 26.3.1", "known_error": "Without spin–orbit coupling, masses in compounds of Tl, Pb, Bi, Po or At can be far off, and in our tests on two lead chalcogenides were about four times the measured ones or more."}, "notes": ["A carrier's mass is the harmonic mean over directions.", "The distance to the next band is the least at one k-point, among the states within 0.1 eV of the edge.", "Spin–orbit coupling on its heavy atoms can change the masses markedly.", "Coordinates of k are in the reciprocal axes of the conventional cell.", "The remaining notes are on the crystal's structure and ground state.", "Without spin–orbit coupling, the gap in r²SCAN+rVV10 of a compound of Pb, Bi or Po can be far wider than the real one, as it is in PbTe and Bi₂Te₃.", "With spin–orbit coupling a gap in r²SCAN+rVV10 is usually too narrow, so it needn't be nearer the real one than the gap without."], "values": {"electron_mass_mₑ": 0.38, "electron_masses_by_direction_mₑ": {"in the ab plane": 0.31, "along c": 0.7}, "electron_density_of_states_mass_mₑ": 0.39, "effective_density_of_conduction_states_at_300_K_per_cm3": 6.2e+18, "conduction_bottom_at": "zone-boundary point k = (0, 0, 1.5)", "distance_to_the_next_conduction_band_eV": 0.36, "hole_mass_mₑ": 0.56, "hole_masses_by_direction_mₑ": {"in the ab plane": 0.63, "along c": 0.47}, "hole_density_of_states_mass_mₑ": 2.4, "effective_density_of_valence_states_at_300_K_per_cm3": 9.5e+19, "valence_top_at": "near k = (0.19, 0.41, 1)", "distance_to_the_next_valence_band_eV": 0.13}, "structure": {"cell": {"a": 6.72, "c": 22.559}, "sites": [["Cs", "3a", 0, 0, 0], ["Cs", "6c", 0, 0, 0.4195], ["Au", "9d", 0.5, 0, 0.5], ["Bi", "6c", 0, 0, 0.2526]], "relaxed_in": "r²SCAN+rVV10", "starting_structure": "a calculated one, made by putting other elements into a structure from the Materials Project or the Crystallography Open Database and relaxing it with the learned potential PET-OMat"}, "ground_state": {"method": "r²SCAN+rVV10", "program": "dft", "energy_above_hull_meV_per_atom": 0, "magnetic_order": "none"}, "run_times": {"this_property": ["r²SCAN+rVV10 single point with band energies (8 atoms, 36 k-points, bands at 28 k-points): 14 s on 4 vCPUs (Intel Xeon).", "r²SCAN+rVV10 single point with band energies, 5 runs (8 atoms, 36 k-points): from 10 s (bands at 259 k-points) to 17 s (bands at 320 k-points) on 16 vCPUs, summing to 63 s.", "BoltzTraP2, band interpolation and Boltzmann transport (8 atoms, 6 bands, 672 irreducible k-points): 16 s on 4 vCPUs (AMD EPYC).", "Together these used 19 vCPU-minutes."]}}